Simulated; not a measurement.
{"formula": "Rh3IrAl4", "space_group": "Pmmm", "property": "Mössbauer parameters", "of": {"nucleus": "193Ir"}, "method": {"name": "r²SCAN", "program": "dft", "known_error": "These runs use's own PAW data, which differ from the ground state's."}, "notes": ["Spin–orbit coupling is left out, which can move the gradients at and beside Ir. In our tests it moved some heavy elements' by next to nothing, and Bi's in Bi₂Se₃ by over half."], "structure": {"cell": {"a": 2.98, "b": 4.22, "c": 8.433}, "sites": [["Rh", "1a", 0, 0, 0], ["Rh", "2r", 0, 0.5, 0.2495], ["Ir", "1c", 0, 0, 0.5], ["Al", "1f", 0.5, 0.5, 0], ["Al", "1h", 0.5, 0.5, 0.5], ["Al", "2s", 0.5, 0, 0.2488]], "relaxed_in": "r²SCAN", "starting_structure": "a calculated one from the Alexandria database"}, "values": {"sites": {"Ir": {"isomer_shift_mm_per_s": -0.45, "quadrupole_splitting_mm_per_s": 0.5, "Vzz_1e21_V_per_m2": 3.14, "asymmetry": 0.47, "Vzz_axis": "along a"}}}, "ground_state": {"method": "r²SCAN", "program": "dft", "energy_above_hull_meV_per_atom": 1, "magnetic_order": "none"}, "notes_on_the_results": {"notes": ["The parameters are for atoms at rest. Velocities are for the γ ray of 73 keV. The splitting has the sign of eQVzz, for the ground level's tabulated quadrupole moment Q of +751 mb (Stone, IAEA, INDC(NDS)-0833, 2021).", "At Ir, a coarser mesh of k-points changes the quadrupole splitting by 0.03 mm/s.", "By Löwdin's projections in the DFT code, Ir's d orbitals hold 8.21 electrons, and dxy + dx²−y² − (dxz + dyz)/2 − dz² is +0.07, with z along the axis of Vzz. These counts move charge from anions to cations, so they compare only between sites with like neighbours, and to about 0.03 electron. A positive imbalance makes Vzz more positive, but uneven p orbitals, which aren't counted, often outweigh it.", "The isomer shift is against Ir metal, from the density at the nucleus by a straight line that is fitted to the measured shifts of 7 sites. So few sites make the known error itself unsure, and five of them are complex ions, which we calculated in salts of our own choice."]}, "run_times": {"this_property": ["r²SCAN single point with electric field gradients (8 atoms, 3,640 k-points): 2.8 min on 4 vCPUs (Intel Xeon).", "r²SCAN single point with electric field gradients on a coarser k-mesh as a check (8 atoms, 1,760 k-points): 25 s on 4 vCPUs (Intel Xeon).", "r²SCAN single point (8 atoms, 840 k-points): 24 s on 4 vCPUs (AMD EPYC).", "Together these used 15 vCPU-minutes."]}}